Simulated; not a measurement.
{"formula": "Ca3LaTl4", "space_group": "R-3m", "property": "plasma frequency and Fermi velocity", "method": {"name": "r²SCAN", "program": "The DFT code and BoltzTraP2 26.3.1", "known_error": "In our tests on 28 metals, its plasma frequencies missed the measured ones by 13% in the median and were mostly too high, most of all in the magnets Fe and FeSn, at 1.7 and 2.6 times the measured."}, "notes": ["BoltzTraP2 interpolated the bands from 5538 irreducible k-points. The sums over the Fermi surface are at 300 K, without spin–orbit coupling. The plasma frequency is Drude's, unscreened. All electrons are taken to have one mean free path λ, which isn't calculated. Correlations that make electrons heavier are left out."], "values": {"plasma_frequency_eV": 4.77, "rms_fermi_velocity_1e5_m_per_s": 6.48, "resistivity_times_mean_free_path_1e-16_ohm_m2": 14.8, "lowest_plasma_frequency_eV": 4.73, "highest_plasma_frequency_eV": 4.86, "resistivity_times_mean_free_path_along_best_axis_1e-16_ohm_m2": 14.5, "resistivity_times_mean_free_path_along_worst_axis_1e-16_ohm_m2": 15.0}, "structure": {"cell": {"a": 5.495, "c": 27.147}, "sites": [["Ca", "3a", 0, 0, 0], ["Ca", "6c", 0, 0, 0.2521], ["La", "3b", 0, 0, 0.5], ["Tl", "6c", 0, 0, 0.1234], ["Tl", "6c", 0, 0, 0.3745]], "relaxed_in": "r²SCAN", "starting_structure": "a calculated one from the Alexandria database"}, "ground_state": {"method": "r²SCAN", "program": "dft", "energy_above_hull_meV_per_atom": 1, "magnetic_order": "none"}, "notes_on_the_results": {"notes": ["The plasma frequency is 4.73 eV in the ab plane and 4.86 along c, with a root mean square of 4.77. On their own k-mesh, these sums have 0.61 states per eV and atom at the Fermi level.", "The resistivity times λ is 15.0 × 10⁻¹⁶ Ω m² in the ab plane and 14.5 along c, with a harmonic mean of 14.8."]}, "run_times": {"this_property": ["r²SCAN single point with band energies (8 atoms, 196 k-points, bands at 42 k-points): 16 s on 4 vCPUs (Intel Xeon).", "r²SCAN single point with band energies, 11 runs (8 atoms, 196 k-points): from 11 s (bands at 320 k-points) to 62 s (bands at 2,769 k-points) on 16 vCPUs (Intel Xeon), summing to 4.4 min.", "BoltzTraP2, band interpolation and Boltzmann transport, 5 runs (8 atoms, 5 bands): from 3 s (42 irreducible k-points) to 35 s (1,794 irreducible k-points) on 4 vCPUs (AMD EPYC), summing to 60 s.", "BoltzTraP2, band interpolation and Boltzmann transport (8 atoms, 5 bands, 5,538 irreducible k-points): 1.8 min on 32 vCPUs (Intel Xeon).", "Together these used 2.2 vCPU-hours."]}}